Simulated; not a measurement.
{"formula": "Ni8Pt2Sb", "space_group": "C2/m", "property": "electric field gradients and quadrupole couplings", "method": {"name": "r²SCAN", "program": "our DFT code", "known_error": "These runs use our DFT code's usual PAW data, as the ground state did."}, "notes": ["The gradients are for atoms at rest. Vzz is the tensor's principal value of largest size. A coupling is the size of eQVzz/h, for the isotope's tabulated quadrupole moment Q (Stone, IAEA, INDC(NDS)-0833, 2021). A site's number counts its element's sites in the structure's order.", "Spin–orbit coupling is left out, which can move the gradients at and beside Pt and Sb. In our tests it moved some heavy elements' by next to nothing, and Bi's in Bi₂Se₃ by over half.", "We haven't compared a gradient at Pt with measurement, so the known error doesn't cover it.", "The gradients are those of the magnetic state, whose order, uneven filling of the orbitals or slight distortion can give a site a gradient or an asymmetry that the structure's symmetry forbids. Where it makes a site's atoms differ, the largest is given. An NQR line leaves out the hyperfine field of that order, which would split it.", "The remaining notes are on the crystal's structure and ground state.", "r²SCAN can give a metal moments that are too large, or that the real one lacks, and can choose the wrong order."], "caution": "Some of these results are doubtful; see the notes after them.", "values": {"sites": {"Ni1": {"Vzz_1e21_V_per_m2": -2.37, "asymmetry": 0.4, "isotope": "61Ni", "quadrupole_coupling_size_MHz": 9.28, "highest_NQR_line_MHz": 4.76}, "Ni2": {"Vzz_1e21_V_per_m2": 1.14, "asymmetry": 0.99, "isotope": "61Ni", "quadrupole_coupling_size_MHz": 4.47, "highest_NQR_line_MHz": 2.58}, "Ni3": {"Vzz_1e21_V_per_m2": 1.29, "asymmetry": 0.41, "isotope": "61Ni", "quadrupole_coupling_size_MHz": 5.06, "highest_NQR_line_MHz": 2.6}, "Ni4": {"Vzz_1e21_V_per_m2": 1.6, "asymmetry": 0.13, "isotope": "61Ni", "quadrupole_coupling_size_MHz": 6.28, "highest_NQR_line_MHz": 3.15}, "Pt": {"Vzz_1e21_V_per_m2": 3.8, "asymmetry": 0.67, "Vzz_axis": "at 38° to its shortest bond (to Ni)"}, "Sb": {"Vzz_1e21_V_per_m2": -2.0, "asymmetry": 0.97, "isotope": "121Sb", "quadrupole_coupling_size_MHz": 26.3, "highest_NQR_line_MHz": 6.99}}}, "structure": {"cell": {"a": 13.088, "b": 3.684, "c": 5.797, "beta": 106.01}, "sites": [["Ni", "4i", 0.0884, 0, 0.4582], ["Ni", "4i", 0.1824, 0, 0.9099], ["Ni", "4i", 0.3629, 0, 0.8202], ["Ni", "4i", 0.4567, 0, 0.2819], ["Pt", "4i", 0.2772, 0, 0.3572], ["Sb", "2a", 0, 0, 0]], "relaxed_in": "r²SCAN", "starting_structure": "a calculated one from the Alexandria database"}, "ground_state": {"method": "r²SCAN", "program": "our DFT code", "energy_above_hull_meV_per_atom": 55, "magnetic_order": "ferromagnetic"}, "notes_on_the_results": {"notes": ["By Löwdin's projections in our DFT code, Pt's d orbitals hold 9.04 electrons, and dxy + dx²−y² − (dxz + dyz)/2 − dz² is −0.02, with z along the axis of Vzz. These counts move charge from anions to cations, so they compare only between sites with like neighbours, and to about 0.03 electron. A positive imbalance makes Vzz more positive, but uneven p orbitals, which aren't counted, often outweigh it.", "The gradient at Pt is what is left of large parts that cancel.", "The gradient at Ni1, Ni2, Ni3 and Ni4 is less sure than the known error says. In our repeats of gradients over 0.3 × 10²¹ V/m² that passed our other checks, our DFT code's and VASP's sizes differed by over a quarter at 17 of 48 sites of Ni, against 4% of the sites of most other elements.", "At Ni1, Ni2, Ni3, Ni4 and Sb, a coarser mesh of k-points may change the gradient by up to a quarter, or by 0.04 × 10²¹ V/m² where it is small.", "Where the asymmetry is near 1, Vzz's sign and axis say little."]}, "run_times": {"this_property": ["Our DFT code, r²SCAN single point with electric field gradients (11 atoms, 1,440 k-points, spin-polarised): 2.9 min on 16 vCPUs (Intel Xeon).", "Our DFT code, r²SCAN single point with electric field gradients on a coarser k-mesh as a check (11 atoms, 756 k-points, spin-polarised): 5.4 min on 16 vCPUs (Intel Xeon).", "Our DFT code, r²SCAN single point (11 atoms, 864 k-points, spin-polarised): 2.5 min on 16 vCPUs (AMD EPYC).", "Together these used 2.9 vCPU-hours."]}}